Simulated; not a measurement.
{"formula": "RbTlMgF6", "space_group": "Imma", "property": "orbital make-up of the electronic states", "method": {"name": "r²SCAN, with Löwdin's projections of the states", "program": "our DFT code", "known_error": "In our tests on 61 crystals, our DFT code and VASP agreed within 0.05 eV on a centre and 1 point on a share nine times in ten, but another choice of orbitals often changes a share by 10 to 60% of itself, and typically moves a centre by 0.1 eV, or by 0.3 for an early metal's d and 0.7 for a metal's p."}, "notes": ["Our DFT code projects the states on free atoms' orbitals, made orthogonal by Löwdin's method, and our own script averages over energy, so counts and shares are approximate.", "A shell's centre is the mean energy of the middle 80% of its filled states, over all its element's atoms, and its marks are the means around their 10% and 90% points. Its count includes its share of the bonds, so a formally empty shell has one too.", "What a shell has below the lowest energy that is counted, as in the 2s bands of N, O and F, is left out, so its count can be short.", "Energies are from the valence-band top, and states are counted down to −12 eV, or −17 for Rb 4p and Tl 6s. A shell may have gaps between its marks, so its centre is a mean and needn't be a level. Weight in a distant band can pull a mark far out, and the centre too.", "The shares of the highest filled and the lowest empty state are means over any states that are degenerate with them. Those within 0.3 eV can differ, since a flatter band nearby can outweigh that state.", "The rest of the states lies in shells that aren't named, such as most elements' outer s, or in no orbital, as between the atoms. Most metals' empty p shells aren't projected on, so their neighbours' counts and shares take in part of that weight.", "These states are calculated without spin–orbit coupling, which would split Rb 4p and Tl 6p.", "The remaining notes are on the crystal's structure and ground state.", "The gap of a halide in r²SCAN is typically 25 to 35% too narrow, by our tests."], "values": {"filled_shells": {"Rb 4p": {"electrons_per_atom": 6.0, "centre_eV": -7.44, "lower_mark_eV": -7.6, "upper_mark_eV": -7.4}, "Tl 6s": {"electrons_per_atom": 0.6, "centre_eV": -4.73, "lower_mark_eV": -5.0, "upper_mark_eV": -4.0}, "Tl 6p": {"electrons_per_atom": 0.5, "centre_eV": -2.53, "lower_mark_eV": -3.8, "upper_mark_eV": -1.5}, "F 2p": {"electrons_per_atom": 5.7, "centre_eV": -1.49, "lower_mark_eV": -3.2, "upper_mark_eV": -0.4}}, "shares_within_0.3_eV_of_the_valence_band_top_percent": {"F 2p": 96, "the rest": 4}, "shares_within_0.3_eV_of_the_conduction_band_bottom_percent": {"Tl 6s": 48, "F 2p": 28, "Tl 6p": 1, "the rest": 24}, "shares_of_the_highest_filled_state_percent": {"F 2p": 96, "the rest": 4}, "shares_of_the_lowest_empty_state_percent": {"Tl 6s": 44, "F 2p": 25, "the rest": 31}}, "structure": {"cell": {"a": 7.441, "b": 7.877, "c": 10.57}, "sites": [["Rb", "4e", 0, 0.25, 0.5606], ["Tl", "4a", 0, 0, 0], ["Mg", "4c", 0.25, 0.25, 0.25], ["F", "4e", 0, 0.25, 0.284], ["F", "4e", 0, 0.25, 0.9031], ["F", "16j", 0.2249, 0.0716, 0.1161]], "relaxed_in": "r²SCAN", "starting_structure": "a calculated one from the Alexandria database"}, "ground_state": {"method": "r²SCAN", "program": "our DFT code", "energy_above_hull_meV_per_atom": 28, "magnetic_order": "none"}, "notes_on_the_results": {"notes": ["The highest energy at which Rb 4p holds most of the states is −7.32 eV, and the next band begins 2.30 eV above that."]}, "run_times": {"this_property": ["Our DFT code, r²SCAN single point with density of states (18 atoms, 4×4×4 k-mesh, 9×9×9 k-mesh for the density of states): 33 s on 16 vCPUs (Intel Xeon)."]}}